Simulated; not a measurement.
{"property": "migration barrier of a dopant or an impurity", "host": "Al2O3", "host_structure": "corundum", "guest": "W", "defect": "interstitial W", "charge": 2, "unpaired_electrons": 2, "choice_of_charge": "A rough first look in r²SCAN tried the charges +6, +5, +4, +3 and +2. This one was taken as the lowest of those over part of the gap. It needn't be the stable one at a given Fermi level.", "definition": "The highest point of the lowest path that was found on which the guest can travel without end in at least one direction, counted from the defect's lowest form (a form is a relaxed local minimum), at a fixed charge and spin. As for diffusion in equilibrium, the path needn't pass through that form, though a guest that starts there has to get out of it first. The guest may take a host atom's site while that atom stays beside it (within 3.3 Å for the lowest form, unless the path has a lower one, and about 4.7 Å on the way, or 0.3 Å more in the larger cell). It leaves out the energy to form the defect, and any trapping at others.", "method": "Plane-wave PAW DFT in our DFT code, on the host's r²SCAN lattice, with the supercell fixed and all atoms free. Forms were relaxed from many starts and joined by climbing-image elastic bands, in r²SCAN at 420 eV, in 80 sites with one mean-value k-point. The search then went on from its low forms and hops in 270 sites with the Γ point. In all it took 276 relaxations and 272 bands in r²SCAN. r²SCAN's barrier is from single points on the deciding structures, at 520 eV with one mean-value k-point. HSE06's adds to each of those the change from r²SCAN to HSE06 in the 80-site cell, where both relaxed the forms and the bands. HSE06 had no search of its own. The number of unpaired electrons was held, and a path on which it changes could be lower. A charged cell has a uniform background, and no correction, which would nearly cancel in a barrier. There is no zero-point, thermal, spin–orbit or added dispersion term.", "known_errors": "Against measured barriers of interstitials, r²SCAN missed 13 in covalent semiconductors, mostly silicon, by 0.11 eV on average (at worst 0.75 too low); 5 of H, Li and He in TiO₂, SnO₂ and In₂O₃ by 0.42 eV on average (at worst 1.15 too low); and 10 loosely measured ones, most in nitrides, by 0.43 eV on average (at worst 1.15 too low). HSE06 did about as well. None was of a halogen or in HfO₂, ZrO₂ or Al₂O₃, and a measured barrier can include trapping or be along a harder direction. The search can miss a lower form or path. A second one, with other random starts and twice the effort, moved 3 of 97 barriers by over 0.1 eV. VASP, on the same structures, came within 0.02 eV of 18 r²SCAN barriers of closed-shell defects in hosts with a gap, on average, and 0.11 at worst.", "doubts": ["Some of these results are doubtful; see the notes after them."], "migration_barrier_eV": {"r2SCAN": 3.85, "HSE06": 3.82}, "r2SCAN_barrier_is_for_travel": "along [0 0 1]", "directions": {"about": "These are r²SCAN's as relaxed, and those by extent count from form A. Directions and planes are in the conventional cell, and stand for their equivalents, which together may span more dimensions than one path does. All but the lowest had a lighter search, and so are upper bounds.", "r2SCAN_barriers_by_extent_of_travel_eV": {"along [0 0 1]": 3.85, "in all three dimensions": 4.0}}, "path": {"about": "Structures and energies here are r²SCAN's as relaxed, before the final single points, and energies count from form A. A letter stands for all of a form's copies by symmetry, and a hop may be taken either way. Up to five of the lowest forms are listed, with those on the path. Other atoms than those named may lie well off their sites.", "forms": {"A": {"r2SCAN_energy_eV": 0.0, "is": "W between the sites. Nearest to the guest are 6 O at 2.09 Å and 2 Al at 2.32 Å."}, "B": {"r2SCAN_energy_eV": 0.58, "is": "W 0.6 Å from a site of Al, with a displaced Al atom 2.4 Å from it. Nearest to the guest are 3 O at 2.00 Å, 3 O at 2.24 Å and 2 Al at 2.35 to 2.43 Å."}, "C": {"r2SCAN_energy_eV": 1.0, "is": "W on a site of Al, with a displaced Al atom 2.8 Å from it. Nearest to the guest are 6 O at 2.09 to 2.16 Å and 1 Al at 2.52 Å."}, "D": {"r2SCAN_energy_eV": 1.73, "is": "W between the sites. Nearest to the guest are 6 O at 2.07 to 2.11 Å and 2 Al at 2.31 to 2.33 Å."}, "E": {"r2SCAN_energy_eV": 1.77, "is": "W 0.6 Å from a site of Al, with a displaced Al atom 2.4 Å from it. Nearest to the guest are 3 O at 1.98 to 2.01 Å, 3 O at 2.22 to 2.23 Å and 2 Al at 2.42 to 2.44 Å."}, "F": {"r2SCAN_energy_eV": 2.28, "is": "W between the sites, with a displaced Al atom 3.4 Å from it. Nearest to the guest are 6 O at 2.04 to 2.21 Å and 1 Al at 2.34 Å."}}, "hops": [{"hop": 1, "between": ["A", "F"], "largest_moves": "Al by 2.7 Å", "r2SCAN_energies_along_it_eV": [0.0, 0.68, 2.03, 2.81, 3.21, 2.65, 2.28]}, {"hop": 2, "between": ["C", "F"], "largest_moves": "W by 2.0 Å", "r2SCAN_energies_along_it_eV": [1.0, 1.33, 2.8, 3.85, 2.95, 2.28], "is_the_highest": true, "its_moments_or_occupations_change_on_the_way": true}, {"hop": 3, "between": ["C", "E"], "largest_moves": "Al by 2.7 Å", "r2SCAN_energies_along_it_eV": [1.0, 1.51, 2.65, 3.13, 2.96, 2.88, 2.13, 1.77]}, {"hop": 4, "between": ["B", "E"], "largest_moves": "Al by 1.4 Å", "r2SCAN_energies_along_it_eV": [0.58, 1.19, 2.04, 1.9, 1.77]}, {"hop": 5, "between": ["B", "B"], "largest_moves": "W by 1.5 Å, Al by 1.4 Å and Al by 1.4 Å", "r2SCAN_energies_along_it_eV": [0.58, 0.81, 1.46, 1.72, 1.13, 0.58]}], "a_sequence_of_hops_that_repeats": [1, 2, 3, 4, 5, 4, 3, 2, 1], "at_the_highest_saddle": "Nearest to the guest are 3 O at 1.91 to 2.05 Å."}, "other_spins_with_energies_over_this_lowest_form": [{"unpaired_electrons": 4, "lowest_form_eV": {"r2SCAN_in_the_smaller_cell": 2.2}, "top_of_its_path_eV": {"r2SCAN_in_the_smaller_cell": 4.57}}], "r2SCAN_as_relaxed_by_sites_in_the_supercell_eV": {"80": 3.78, "270": 3.85, "80, for the larger cell's form and saddle": 3.77}, "structures": {"about": "The cells are the host's r²SCAN ones. The atoms are those within 4.5 Å of the guest, in Å from it, as r²SCAN relaxed them. The saddle needn't lie beside the lowest form.", "space_group": "R-3c (167)", "conventional_cell_ang": [[4.759, 0.0, 0.0], [-2.379, 4.121, 0.0], [0.0, 0.0, 12.995]], "supercell_ang": [[-7.138, -12.364, 0.0], [-7.138, 12.364, 0.0], [0.0, -8.242, -12.995]], "lowest_form": ["W 0.00 0.00 0.00", "O 0.83 1.59 -1.07", "O -0.96 1.51 1.07", "O -1.79 -0.08 -1.07", "O -0.83 -1.59 1.07", "O 1.79 0.08 1.07", "O 0.96 -1.51 -1.07", "Al 0.00 0.00 2.32", "Al 0.00 0.00 -2.32", "Al 0.03 2.88 0.24", "Al 2.51 1.41 -0.24", "Al -2.48 1.47 -0.24", "Al -2.51 -1.41 0.24", "Al 2.48 -1.47 0.24", "Al -0.03 -2.88 -0.24", "O 1.67 2.63 1.10", "O -1.45 2.76 -1.10", "O -3.11 0.13 1.10", "O 1.45 -2.76 1.10", "O 3.11 -0.13 -1.10", "O -1.67 -2.63 -1.10", "O 0.77 1.27 3.31", "O -1.49 0.03 3.31", "O 0.72 -1.30 3.31", "O -0.72 1.30 -3.31", "O 1.49 -0.03 -3.31", "O -0.77 -1.27 -3.31", "Al 2.43 1.41 2.43", "Al -2.43 1.40 2.43", "Al 0.00 2.81 -2.43", "Al 0.00 -2.81 2.43", "Al -2.43 -1.41 -2.43", "Al 2.43 -1.40 -2.43", "O 0.73 4.06 -1.09", "O -3.15 2.66 1.09", "O 3.88 1.40 1.09", "O -3.88 -1.40 -1.09", "O 3.15 -2.66 -1.09", "O -0.73 -4.06 1.09", "O -0.74 4.27 1.09", "O 3.33 2.78 -1.09", "O -4.07 1.50 -1.09", "O 4.07 -1.50 1.09", "O -3.33 -2.78 1.09", "O 0.74 -4.27 -1.09"], "highest_saddle": ["W 0.00 0.00 0.00", "O 1.01 -1.61 -0.16", "O 0.62 1.91 -0.11", "O -2.03 0.29 -0.09", "O -0.86 -1.30 1.94", "O 1.58 0.24 2.00", "O 1.39 0.16 -2.37", "O -0.91 -1.16 -2.43", "Al -0.11 -2.75 0.73", "O -1.05 1.63 2.12", "Al 2.32 1.55 0.70", "Al -0.09 0.17 2.89", "Al 2.36 -1.33 1.18", "Al 2.26 -1.20 -1.55", "O 2.99 0.03 -0.15", "O -1.76 -2.45 -0.15", "O -1.05 1.57 -2.39", "Al -2.57 -1.23 1.20", "Al -2.43 -1.30 -1.53", "Al -2.48 1.56 -1.26", "Al -2.56 1.60 1.09", "Al -0.04 3.00 1.24", "Al -0.06 2.94 -1.52", "O -1.73 2.85 -0.17", "Al -0.09 0.12 -3.50", "O 1.35 -2.63 2.06", "O 1.57 2.81 2.06", "O -3.23 0.27 2.13", "O 1.56 -2.73 -2.34", "O 3.12 -2.54 -0.15", "O -3.31 0.24 -2.29", "Al -0.11 -2.61 -3.18", "O 1.55 3.03 -2.32", "O -3.95 -1.22 -0.16", "Al 2.27 1.52 -3.17", "O 0.63 -4.16 -0.14", "Al -0.08 -2.62 3.37", "O 0.58 4.25 -0.16", "O 3.19 2.92 -0.15", "O 0.62 -1.11 4.17", "Al 2.29 1.55 3.36", "O -4.09 1.63 -0.18", "O -0.84 -3.88 2.02", "O 0.63 1.42 4.19", "O -1.55 0.14 4.21"]}, "notes_on_the_results": {"doubts": ["1 of the search's elastic bands or relaxations gave no result, which could hide a lower path."]}, "warnings_in_any_run_including_those_set_aside": {"cutoff_below_recommended": "The cutoff of 420 eV is below the recommended 500 eV.", "changed_orbitals": "An atom's p, d or f electrons moved to other orbitals or atoms between two SCF runs.", "changed_spin": "The magnetic moment of an atom or the cell changed by 0.2 Bohr magnetons between two SCF runs.", "neb_electronic_states": "The barrier may be based on energies from two different electronic states.", "neb_end_point": "The first end point is at least 3.015 eV higher than another geometry on the same side of the energy maximum, so the barrier from this end point is underestimated.", "barrier_in_doubt": "The path is highest at an end point, so it has no barrier, to the accuracy of force_tolerance."}, "run_times": ["a first look at one charge, with several r²SCAN relaxations side by side, in our DFT code (81 atoms): 291 s on 16 vCPUs (AMD EPYC).", "a stretch of the search, which is many r²SCAN relaxations and elastic bands, in our DFT code, 8 runs (81 to 271 atoms): 730 to 6,397 s each on 16 vCPUs (AMD EPYC).", "r²SCAN single point, in our DFT code, 9 runs (81 atoms): 8 to 21 s each on 16 vCPUs (AMD EPYC).", "r²SCAN single point, at the higher cutoff and on the finer mesh, in our DFT code, 3 runs (271 atoms): 85 to 124 s each on 16 vCPUs (AMD EPYC, Intel Xeon).", "relaxations in r²SCAN and then in HSE06, in our DFT code (81 atoms): 89 s on 16 vCPUs (AMD EPYC).", "elastic bands in r²SCAN and then in HSE06, with their ends' relaxations, in our DFT code, 2 runs (81 atoms): 746 to 880 s each on 16 vCPUs (AMD EPYC).", "HSE06 single point, in our DFT code (81 atoms): 66 s on 16 vCPUs (AMD EPYC)."]}